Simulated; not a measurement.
{"material": "amorphous Hf₅₂Ta₄₈ oxide", "family": "amorphous high-κ oxides", "design": {"base": "Ta", "second": "Hf", "second_percent": 52, "third": null, "third_percent": 0, "fourth": null, "fourth_percent": 0, "nitrogen": 0}, "nominal_atomic_percent": {"Hf": 16.05, "O": 69.14, "Ta": 14.81}, "method": "One cell of this glass, which learned potentials quenched from the melt and DFT then relaxed. One cell's values scatter about the glass's. Springs kept the hot anions from pairing. So fast a quench leaves more disorder than a real glass has, and the composition may really crystallise or unmix. VASP then calculated the cells in r²SCAN+rVV10 at one k-point, without spin. A cell counts as relaxed if no force is over 0.15 eV/Å. A learned potential proposes how the ions follow a strain or a field, and directions in which it slides are pinned. That can leave one cell's modulus a fifth too high. The moduli are Voigt's averages, an upper bound. Neighbours are counted within 1.32 times the cation's usual distance to its three nearest anions, and their means are over the cations. The mean bond length averages each kind of bond's median. The formation energy is from the elements' crystals and molecules, whose runs had their own cutoff and k-meshes, with no correction. The electrons' responses are plain r²SCAN's. The spectrum is of independent electrons on a finer mesh, with the empty bands raised by HSE06's shift. Tauc's line is fitted where α is 30,000 to 200,000 per cm, and no gap is given where it ends well below the cells' lowest transitions. The index is at 633 nm, from ε∞ in a finite field, with that spectrum's dispersion.", "check_against_measurements": {"summary": "Against measurements on dense films and bulk glasses of oxides and oxynitrides, this method's mean error, and its root-mean-square error in a change, were: density 1% low and 5% (45 cases); Young's modulus 18% low and 21% (29 cases); index 1% high and 3% (34 cases); dielectric constant κ 3% low and 37% (76 cases); Tauc gap 13% low and 23% (31 cases, and 1 with no value). Over amorphous materials of all sorts, they were 1% high and 2% for 50 bond lengths, and 1% high and 13% for 53 coordination numbers. No formation energy or thermal conductivity was compared.", "properties": {"density": {"bar": "met", "least_change_taken_as_resolved": "12%"}, "Young's modulus": {"bar": "missed, with an error in a change of 21% (23% among films), against a bar of 11% and 64% for predicting no change", "least_change_taken_as_resolved": "26%"}, "refractive index": {"bar": "missed, with an error in a change of 4.1% among films, against a bar of 3.5% and 19% for predicting no change", "least_change_taken_as_resolved": "7%"}, "dielectric constant κ": {"bar": "missed, with an error in a change of 37% (45% among films), against a bar of 15% and 90% for predicting no change", "least_change_taken_as_resolved": "57%"}, "Tauc gap": {"bar": "missed, with an error in a change of 23%, against a bar of 9% and 39% for predicting no change", "least_change_taken_as_resolved": "26%"}, "mean bond length": {"bar": "missed, with an error in a change of 2.7% among films, against a bar of 2% and 22% for predicting no change", "least_change_taken_as_resolved": "4%"}, "mean coordination number": {"bar": "missed, with an error in a change of 13% (15% among films), against a bar of 10% and 69% for predicting no change", "least_change_taken_as_resolved": "17%"}}}, "atoms_in_the_cell": {"Hf": 16, "O": 67, "Ta": 14}, "density_g_per_cm3": 9.175, "youngs_modulus_gpa": 168.005, "mean_coordination": 6.3, "mean_bond_length_angstrom": 2.067, "formation_energy_ev_per_atom": -3.395, "static_dielectric_constant": 21.607, "refractive_index": 2.187, "tauc_gap_ev": 4.551, "bulk_modulus_gpa": 137.916, "shear_modulus_gpa": 64.768, "electronic_dielectric_constant": 4.606, "hse06_gap_between_levels_at_gamma_ev": 4.448, "failures": [], "structure_from_the_learned_potential": {"cubic_cell_side_angstrom": 10.575, "positions_angstrom": {"Hf": [[9.466, 0.874, 2.536], [7.764, 9.45, 4.562], [4.914, 10.084, 6.515], [3.638, 5.688, 3.15], [6.581, 6.492, 1.97], [5.026, 1.664, 3.877], [9.496, 0.925, 6.405], [7.121, 3.382, 6.146], [3.924, 4.315, 6.392], [9.972, 7.662, 6.956], [1.347, 3.582, 0.438], [2.532, 7.59, 6.219], [6.688, 3.149, 0.912], [1.714, 10.287, 4.585], [9.498, 3.949, 8.919], [6.476, 9.962, 1.045]], "O": [[6.966, 7.652, 3.691], [3.559, 7.574, 2.385], [6.638, 7.781, 8.814], [4.308, 6.543, 5.607], [9.262, 0.469, 8.4], [2.981, 1.644, 9.56], [2.242, 4.469, 2.256], [3.478, 0.818, 7.127], [2.534, 4.897, 10.181], [10.234, 0.292, 0.801], [5.264, 2.783, 5.64], [5.682, 5.636, 3.729], [2.422, 2.091, 1.585], [4.608, 2.97, 0.422], [9.408, 8.491, 3.81], [0.916, 0.654, 6.309], [10.374, 5.433, 7.775], [3.023, 1.386, 4.109], [5.832, 2.947, 2.73], [7.754, 6.662, 6.609], [0.64, 1.174, 3.572], [8.166, 2.614, 9.809], [7.999, 10.068, 10.204], [2.537, 10.154, 0.957], [8.947, 9.428, 6.304], [2.272, 5.514, 6.656], [5.914, 5.075, 6.594], [1.321, 9.053, 3.002], [2.058, 3.127, 6.824], [8.518, 5.892, 9.443], [4.952, 0.432, 2.112], [0.629, 2.779, 9.299], [6.02, 0.236, 4.866], [10.004, 3.012, 6.925], [6.178, 8.563, 5.857], [4.305, 3.723, 8.28], [8.779, 0.76, 4.552], [4.854, 5.52, 1.331], [0.093, 3.109, 2.115], [2.097, 6.654, 4.259], [4.044, 8.55, 7.689], [0.813, 8.563, 5.402], [8.236, 3.812, 4.579], [0.798, 6.927, 1.757], [5.949, 8.045, 0.802], [8.528, 7.291, 1.145], [10.427, 6.239, 5.475], [7.739, 4.784, 1.812], [8.304, 2.37, 2.071], [0.44, 3.766, 4.481], [3.224, 7.706, 10.333], [9.719, 5.807, 3.14], [4.709, 9.96, 10.222], [1.215, 7.758, 7.675], [7.785, 10.172, 2.527], [6.285, 1.247, 0.047], [7.827, 4.252, 7.775], [1.082, 10.563, 8.849], [3.353, 9.352, 5.302], [9.484, 8.141, 9.0], [0.579, 8.433, 0.024], [10.372, 4.934, 0.089], [7.637, 1.707, 7.071], [3.235, 3.947, 4.415], [6.398, 4.652, 10.005], [6.076, 0.015, 8.082], [4.849, 6.196, 8.884]], "Ta": [[10.177, 9.92, 9.769], [3.762, 0.951, 0.561], [6.217, 6.745, 5.331], [6.874, 5.927, 8.423], [2.218, 8.296, 1.317], [4.79, 8.195, 9.405], [1.843, 2.875, 3.391], [1.98, 1.497, 7.924], [7.428, 0.939, 9.0], [0.609, 4.529, 6.31], [0.305, 7.328, 3.71], [9.858, 6.868, 0.032], [9.16, 4.095, 2.972], [4.356, 4.58, 9.968]]}}, "structure_relaxed_by_dft": {"cubic_cell_side_angstrom": 10.535, "positions_angstrom": {"Hf": [[9.45, 0.881, 2.536], [7.738, 9.425, 4.543], [4.9, 10.064, 6.495], [3.578, 5.651, 3.082], [6.553, 6.477, 1.958], [4.992, 1.676, 3.863], [9.454, 0.937, 6.383], [7.121, 3.383, 6.104], [3.916, 4.313, 6.367], [9.925, 7.628, 6.942], [1.395, 3.389, 0.387], [2.535, 7.56, 6.22], [6.666, 3.15, 0.9], [1.707, 10.24, 4.599], [9.446, 3.952, 8.903], [6.468, 9.919, 1.053]], "O": [[6.968, 7.625, 3.664], [3.595, 7.561, 2.371], [6.63, 7.757, 8.741], [4.3, 6.504, 5.651], [9.231, 0.449, 8.368], [2.773, 1.818, 9.682], [2.194, 4.429, 2.209], [3.502, 0.828, 7.25], [2.471, 4.808, 10.111], [10.217, 0.269, 0.821], [5.254, 2.789, 5.619], [5.618, 5.645, 3.687], [2.508, 2.052, 1.684], [4.606, 2.959, 0.387], [9.411, 8.541, 3.757], [0.91, 0.647, 6.334], [10.336, 5.417, 7.746], [3.007, 1.38, 4.191], [5.79, 2.957, 2.702], [7.755, 6.634, 6.551], [0.634, 1.166, 3.619], [8.107, 2.609, 9.774], [7.99, 10.033, 10.196], [2.543, 10.136, 0.921], [8.907, 9.394, 6.277], [2.248, 5.492, 6.619], [5.914, 5.058, 6.571], [1.368, 9.029, 2.995], [2.021, 3.111, 6.773], [8.499, 5.861, 9.427], [4.927, 0.416, 2.129], [0.531, 2.727, 9.195], [6.001, 0.264, 4.858], [9.916, 3.008, 6.837], [6.15, 8.542, 5.82], [4.271, 3.711, 8.242], [8.729, 0.786, 4.539], [4.82, 5.488, 1.281], [0.102, 2.984, 2.072], [2.104, 6.633, 4.231], [4.024, 8.518, 7.642], [0.811, 8.526, 5.397], [8.192, 3.818, 4.507], [0.826, 6.899, 1.754], [5.923, 8.015, 0.757], [8.505, 7.27, 1.149], [10.371, 6.226, 5.44], [7.704, 4.779, 1.79], [8.27, 2.369, 2.045], [0.4, 3.791, 4.407], [3.228, 7.665, 10.281], [9.677, 5.814, 3.104], [4.671, 9.95, 10.161], [1.212, 7.716, 7.67], [7.751, 10.153, 2.522], [6.234, 1.221, 0.056], [7.807, 4.245, 7.737], [1.107, 10.508, 8.841], [3.351, 9.332, 5.302], [9.454, 8.097, 8.972], [0.603, 8.379, 0.018], [10.35, 4.849, 0.122], [7.588, 1.702, 7.059], [3.227, 3.941, 4.383], [6.376, 4.646, 9.944], [6.073, 10.478, 8.079], [4.826, 6.184, 8.829]], "Ta": [[10.144, 9.852, 9.742], [3.808, 0.96, 0.552], [6.193, 6.723, 5.306], [6.846, 5.889, 8.396], [2.238, 8.288, 1.308], [4.791, 8.173, 9.352], [1.84, 2.846, 3.395], [1.943, 1.512, 7.932], [7.409, 0.928, 8.964], [0.586, 4.518, 6.262], [0.307, 7.312, 3.692], [9.851, 6.8, 0.06], [9.163, 4.077, 2.922], [4.306, 4.596, 9.932]]}}, "run_times": ["melt and quench on the learned potential PET-MAD-S 1.6, 6 runs (97 to 104 atoms): 7,103 to 10,073 s each on 4 vCPUs (AMD EPYC).", "r²SCAN+rVV10 relaxation in VASP, 6 runs (97 to 104 atoms): 441 to 1,561 s each on 16 vCPUs (AMD EPYC, Intel Xeon).", "r²SCAN response to a field in VASP, 4 runs (97 to 104 atoms): 885 to 1,838 s each on 16 vCPUs (AMD EPYC, Intel Xeon).", "r²SCAN+rVV10 force constants in VASP, 4 runs (97 to 104 atoms): 678 to 905 s each on 16 vCPUs (AMD EPYC).", "r²SCAN+rVV10 elastic constants in VASP, 6 runs (97 to 104 atoms): 747 to 1,213 s each on 16 vCPUs (AMD EPYC, Intel Xeon).", "HSE06 levels in VASP, 4 runs (97 to 104 atoms): 190 to 305 s each on 16 vCPUs (Intel Xeon).", "r²SCAN optical spectrum in VASP, 4 runs (97 to 104 atoms): 444 to 623 s each on 16 vCPUs (Intel Xeon)."]}